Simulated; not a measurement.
{"formula": "NiTa2O6", "space_group": "P4_2/mnm", "property": "relaxed structure and ground state", "method": {"name": "r²SCAN", "program": "dft", "spin_orbit_shift_from": {"band gap": "r²SCAN+SOC", "formation energy": "r²SCAN+SOC"}, "in_general": "The crystal is relaxed with density functional theory in a plane-wave PAW code, using r²SCAN, a meta-GGA functional, with spin. DFT starts from a learned potential's guess (PET-MAD or PET-OMat) where that lies near the starting structure, and from the starting structure too where the guess goes far. A few collinear magnetic orders are tried wherever a moment survives, and the relaxation keeps the starting symmetry unless such an order lowers it. All this is at 0 K, for perfectly ordered crystals, without zero-point energy, spin–orbit coupling, a Hubbard U or long-range dispersion forces."}, "structure": {"cell": {"a": 4.728, "c": 9.085}, "sites": [["Ni", "2a", 0, 0, 0], ["Ta", "4e", 0, 0, 0.3312], ["O", "4f", 0.3092, 0.3092, 0], ["O", "8j", 0.2973, 0.2973, 0.3263]], "relaxed_in": "r²SCAN", "starting_structure": "a measured one from the Crystallography Open Database", "before_relaxation": {"space_group": "P4_2/mnm", "cell": {"a": 4.722, "c": 9.15}, "sites": [["Ni", "2a", 0, 0, 0], ["Ta", "4e", 0, 0, 0.3316], ["O", "4f", 0.307, 0.307, 0], ["O", "8j", 0.297, 0.297, 0.327]]}}, "values": {"volume_Å3_per_atom": 11.28, "density_g_per_cm3": 8.45, "formation_energy_eV_per_atom": -2.695, "cohesive_energy_eV_per_atom": 6.87, "band_gap_eV": 2.78, "least_direct_gap_eV": 2.78, "formation_energy_with_spin_orbit_eV_per_atom": -2.692, "band_gap_with_spin_orbit_eV": 2.76, "magnetic_order": "antiferromagnetic", "net_spin_moment_μB_per_formula_unit": 0.0, "largest_atomic_spin_moment_μB": 1.66}, "measured": ["Measured at an unlisted temperature: a = 4.722 Å and c = 9.150 Å (Müller-Buschbaum and Wichmann, Zeitschrift für anorganische und allgemeine Chemie, 1986; COD 2002356). The relaxed volume is 0.5% smaller. In the measured cell, the relaxed fractional coordinates put every atom within 0.02 Å of its measured place."], "notes_on_the_results": {"notes": ["Relaxed NiTa₂O₆: space group P4_2/mnm, 18 atoms in the primitive cell, 11.28 Å³ per atom, 8.45 g/cm³", "Neighbours: Ni has 6 O (2 at 2.07 and 4 at 2.08 Å) [NiO₆ octahedron, angles 81 to 99°]. Ta has 6 O (2 at 1.97 and 4 at 1.99 Å) [TaO₆ octahedron, angles 80 to 97°]. O1 has 2 Ta at 1.99 Å and 1 Ni at 2.07 Å. O2 has 2 Ta at 1.97 and 1.99 Å and 1 Ni at 2.08 Å. The shortest Ni–Ta distance is 3.01 Å and Ta–Ta 3.07 Å.", "Formation energy: −2.695 eV per atom, from ferromagnetic fcc Ni (space group Fm-3m), bcc Ta (space group Im-3m) and O₂ molecules.", "Magnetism: antiferromagnetic, with no net moment. Spins are opposed in half of the Ni–Ni pairs at 4.73 Å and in half at 5.64 Å. The spins form (100) layers 2.4 Å apart, two up and two down. The moments within atomic spheres, whose radii are about 0.4 of each atom's shortest bond and so grow with it, are Ni ±1.66, O2 ±0.04 μB.", "This is the lowest state found from six collinear starts. On the structure relaxed from parallel spins, rougher runs with fewer k-points give the states these energies in meV per Ni, by the share of Ni–Ni pairs that are opposed: this order (half at 4.73 Å and half at 5.64 Å), −6.7; parallel, 0; none at 4.73 Å and half at 5.64 Å, +0.1; all at 4.73 Å and half at 5.64 Å, +0.3. With the full k-points, and relaxed only where that promised a gain, this state lies 6.6 meV per Ni below parallel spins. Relaxing this order promised next to no gain, so its structure is the one to which the parallel start relaxed. The list leaves out further states, from +0.4 up.", "Band gap (r²SCAN): 2.78 eV, direct. That is in the zone of the magnetic cell, which is twice as large as the crystal's primitive cell and folds its bands.", "Band gap in r²SCAN, with spin–orbit coupling: 2.76 eV, against 2.78 eV without it.", "Spin moments in μB with the coupling (and without it, on the same k-mesh), given without their signs, and started from the ground state's own along c: Ni 1.65 (1.66). Orbital moments aren't counted.", "In r²SCAN the coupling raises the formation energy by 0.003 eV per atom, to −2.692."]}, "run_times": {"this_calculation": ["r²SCAN single point, 9 runs: from 8 s (18 atoms, 36 k-points, light settings) to 1.7 min (36 atoms, 24 k-points, spin-polarised) on 4 vCPUs (AMD EPYC), summing to 6.7 min.", "r²SCAN single point, 4 runs (spin-polarised): from 9 s (36 atoms, 3×3×3 k-mesh, light settings) to 41 s (36 atoms, 96 k-points) on 16 vCPUs (AMD EPYC), summing to 1.8 min.", "r²SCAN relaxation (18 atoms, 75 k-points, spin-polarised, 6 steps): 22 s on 16 vCPUs (AMD EPYC).", "r²SCAN single point with band energies, 3 runs (36 atoms, 96 k-points, spin-polarised): from 40 s (bands at 10 k-points) to 1.7 min (bands at 55 k-points) on 16 vCPUs (AMD EPYC), summing to 3.2 min.", "r²SCAN+SOC single point with band energies (36 atoms, 24 k-points, bands at 15 k-points): 4.0 min on 16 vCPUs (AMD EPYC).", "Together these used 3.0 vCPU-hours."]}}